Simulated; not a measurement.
{"molecule": "AgCl(N2)", "what": "The cross section and rate for the ionisation of chloro(dinitrogen)silver by electrons, with its polarisability, in the gas", "formula": "AgClN2", "ligands": {"N2": "dinitrogen"}, "about": "Each species is calculated as one molecule in vacuum, in its lowest form found. Molecules are chosen to fill series, and some have never been made.", "series": ["The ions of MCl(N2), in the gas", "The ions of AgClL (L neutral), in the gas"], "method": {"structure": "The lowest form found of the neutral, a singlet, from starts that the learned potential OrbMol-v2 proposed. It was relaxed in ωB97X-D3(BJ), in PySCF.", "cross_section": "The binary-encounter-Bethe (BEB) model of Kim and Rudd (Phys. Rev. A 50, 3954), a formula with no fitted constant, on the binding and kinetic energies of Hartree–Fock orbitals from PySCF 2.15.1. Those are in def2-TZVP. The level with the largest share (95%) of the orbital that ωB97X-D3(BJ)'s ion lacks is moved to ωB97M-V's vertical ionisation energy, as is any that lies above that, and the others keep Hartree–Fock's energies, which are often too deep. The rates depend strongly on those levels, so they're rougher than the peak. It's the total over all the ions that a collision gives, but leaves out excitation followed by autoionisation. Orbitals of like energies are listed together. Atoms beyond Ne have that basis uncontracted, and SBKJC core potentials, after Huo and Kim (Chem. Phys. Lett. 319, 576). Ionisation from those cores is left out.", "on_G₀W₀'s_levels": "The same sum, on ωB97X-D3(BJ)'s orbitals in that basis, with their binding energies from PySCF's G₀W₀ (density-fitted, by analytic continuation), and with no level moved. Each estimates a band of the photoelectron spectrum, without spin–orbit coupling, though beyond about 20 eV a real band often breaks up into satellites. Levels that DFT puts deeper than 40 eV only keep DFT's energies, and are marked so. A level's make-up is Löwdin's, in the free atoms' orbitals.", "dipole_and_polarisability": "ωB97M-V without its VV10 term, in PySCF, with all electrons in x2c-TZVPPall and diffuse functions. The polarisability is the electronic part alone, from the dipole in small static fields."}, "checks_against_measurements": ["On 1 measured peak cross section of a transition metal's compound, BEB on Hartree–Fock's levels is off by 0.30 Å² (2.0%), but that is too few to judge. BEB on G₀W₀'s levels is off by 9.7%.", "The rates, and the cross sections away from the peak, aren't checked.", "On 23 measured first photoelectron bands of transition metals' compounds (mostly closed shells), G₀W₀ is off by a mean of 0.25 eV (2.6%) and at most 0.7 eV, which passes the limit of 5% that was set beforehand. Their deeper levels aren't checked.", "On 16 measured polarisabilities (of hydrides, halides, three metallocenes and OsO4), ωB97M-V is off by a mean of 0.31 Å³ (3.6%), which passes the limit of 6% that was set beforehand, as do its trends. It had no case like this one, so this counts as unchecked."], "vertical_ionisation_energy_eV": {"ωB97M-V": 9.77, "PBE0-D3(BJ)": 9.76, "r²SCAN-D4": 9.8, "B2GP-PLYP-D3(BJ)": 9.78, "CCSD(T)": 9.82}, "Hartree–Fock_orbitals_[binding_eV,kinetic_eV,electrons]": [[10.2, 26.7, 4, "moved to the ionisation energy"], [10.5, 33.4, 2], [14.7, 78.3, 2], [15.1, 90.8, 8], [19.0, 45.2, 4], [20.0, 56.9, 2], [24.0, 60.5, 2], [26.8, 15.6, 2], [42.3, 70.1, 2], [75.5, 75.7, 6], [117.2, 50.6, 2], [428.9, 602.1, 4]], "BEB_cross_section_Å²": {"10 eV": 0.068, "12 eV": 0.877, "15 eV": 2.09, "20 eV": 4.25, "30 eV": 7.5, "50 eV": 10.3, "70 eV": 11.0, "100 eV": 10.9, "200 eV": 8.98, "500 eV": 5.49, "1000 eV": 3.4}, "its_peak": {"eV": 80, "Å²": 11.0}, "BEB_rate_coefficient_for_Maxwellian_electrons_m³_per_s": {"kT = 2 eV": {"value": 3.9e-16, "with_the_methods'_highest_and_lowest_ionisation_energies": [3.8e-16, 3.9e-16]}, "kT = 3 eV": {"value": 2.8e-15, "with_the_methods'_highest_and_lowest_ionisation_energies": [2.8e-15, 2.8e-15]}, "kT = 5 eV": {"value": 1.6e-14, "with_the_methods'_highest_and_lowest_ionisation_energies": [1.6e-14, 1.6e-14]}, "kT = 10 eV": {"value": 7.9e-14, "with_the_methods'_highest_and_lowest_ionisation_energies": [7.8e-14, 7.9e-14]}}, "on_G₀W₀'s_levels": {"G₀W₀_levels_[binding_eV,kinetic_eV,electrons,make-up]": [[9.8, 29.2, 4, "92% Cl 3p"], [10.2, 37.8, 2, "62% Cl 3p"], [13.0, 71.5, 2, "63% Ag 4d, 25% Cl 3p"], [13.1, 88.7, 8, "96% Ag 4d"], [17.9, 57.3, 2, "58% N 2p, 31% N 2s"], [18.6, 47.2, 4, "95% N 2p"], [21.5, 61.1, 2, "48% N 2s, 45% N 2p"], [22.9, 15.9, 2, "92% Cl 3s"], [36.8, 71.4, 2, "68% N 2s, 29% N 2p"], [66.1, 76.2, 6, "100% Ag 4p", "DFT's"], [103.9, 51.5, 2, "99% Ag 4s", "DFT's"], [397.0, 601.3, 4, "100% N 1s", "DFT's"]], "BEB_cross_section_Å²": {"10 eV": 0.0504, "12 eV": 0.852, "15 eV": 2.36, "20 eV": 4.78, "30 eV": 8.4, "50 eV": 11.4, "70 eV": 12.2, "100 eV": 12.0, "200 eV": 9.91, "500 eV": 6.05, "1000 eV": 3.73}, "its_peak": {"eV": 79, "Å²": 12.2}, "BEB_rate_coefficient_for_Maxwellian_electrons_m³_per_s": {"kT = 2 eV": 4e-16, "kT = 3 eV": 3e-15, "kT = 5 eV": 1.8e-14, "kT = 10 eV": 8.8e-14}, "agreement": "Its first level, at 9.82 eV, is within 1% of ωB97M-V's vertical ionisation energy without its spin–orbit shift. Its peak is 11% above that on Hartree–Fock's levels, and its rate at kT = 3 eV is 8% above theirs."}, "in_ωB97M-V": {"dipole_moment_D": 6.85, "mean_polarisability_Å³": 8.26}, "atoms_in_ωB97X-D3(BJ)_Å": "Ag 0.000 0.000 0.000; Cl -1.792 0.670 1.218; N 1.707 -0.614 -1.146; N 2.576 -0.922 -1.726", "run_times": ["ωB97X-D3(BJ) relaxations of a neutral species, with its vibrations, and its single points in four functionals and with spin–orbit coupling, and its ions at that structure, its Hartree–Fock orbitals and its dipole in small fields, in PySCF (4 atoms): 193 s on 4 vCPUs (AMD EPYC).", "ωB97X-D3(BJ) single points of a neutral and its cation, with the neutral's Hartree–Fock orbitals and G0W0 levels, in PySCF (4 atoms): 39 s on 4 vCPUs (AMD EPYC)."]}